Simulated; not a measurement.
{"formula": "FeRh14Zn", "space_group": "Amm2", "property": "altermagnetism and spin splitting", "method": {"name": "r²SCAN", "program": "dft", "known_error": "Its classing of a given order agreed with a second analysis for all 137 antiferromagnets in our tests, so it is as sure as the calculated order and structure."}, "notes": ["In the calculated order, spins are opposed in all of the Fe–Fe pairs at 5.36 Å and in none at 5.39 Å. The real crystal's pattern can be another.", "The remaining notes are on the crystal's structure and ground state.", "r²SCAN puts the magnetic metals Cr, Fe and Co too low in energy beside many of their compounds, so one that has been made can seem unstable, most of all where that element is among its competing phases.", "r²SCAN can give a metal moments that are too large, or that the real one lacks, and can choose the wrong order."], "structure": {"cell": {"a": 8.742, "b": 5.389, "c": 9.272}, "sites": [["Fe", "2a", 0, 0, 0], ["Rh", "2b", 0.5, 0, 0.1651], ["Rh", "2b", 0.5, 0, 0.6646], ["Rh", "4c", 0.2467, 0, 0.8328], ["Rh", "4c", 0.2484, 0, 0.3317], ["Rh", "4d", 0, 0.2489, 0.7493], ["Rh", "4e", 0.5, 0.2495, 0.9153], ["Rh", "8f", 0.2471, 0.2487, 0.0817], ["Zn", "2a", 0, 0, 0.4993]], "relaxed_in": "r²SCAN", "starting_structure": "a calculated one from the Alexandria database"}, "values": {"is_altermagnet": false, "largest_spin_moment_within_a_sphere_μB": 3.37}, "ground_state": {"method": "r²SCAN", "program": "dft", "energy_above_hull_meV_per_atom": 58, "magnetic_order": "antiferromagnetic"}, "notes_on_the_results": {"notes": ["It isn't an altermagnet, since a translation takes one spin's atoms to the other's, which makes the two spins' bands the same at every k-point. None of the orders that were searched is one."]}}